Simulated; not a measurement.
{"property": "binding of a point defect to a dislocation", "host": "Si", "host_structure": "diamond-cubic", "dislocation": "Frank partial of vacancy type", "burgers_vector": "1/3⟨111⟩, 3.14 Å long", "line": "⟨110⟩", "fault_plane": "{111}", "form": "5/7 ring, with every atom fourfold (rings as seen along the line), which in r²SCAN lies 0.07 eV/Å above the lowest form found", "defect": "interstitial C", "series": ["Interstitials at the Frank partial of vacancy type in Si, by defect", "Interstitial C at the dislocations of Si, by dislocation", "Interstitial C at the Frank partial of vacancy type in diamond-cubic elements, by host"], "definition": "The defect's energy in the perfect crystal less that at its best place found at the core, each over the same cell without it, so that a positive value means attraction. The defect is defined by the atoms added and removed, and may take any shape. The main value has the Fermi level at the middle of each method's own gap, and on each side the charge that HSE06 makes stable there, among those found. The cores' own bands keep their filling.", "cell": "A periodic cell of 616 atoms, 15.4 Å long along the line, has two straight dislocations of opposite sign, joined by a ribbon of intrinsic stacking fault. Each lies 16 Å from the nearest other, and the cell was strained to cancel its mean stress, except along the line. One dislocation takes the defect.", "method": "Plane-wave PAW DFT in our DFT code, at 0 K, with no vibrations or spin–orbit coupling. Every run has a cutoff of 330 eV (the middle of its fade, and below the program's default for many elements) and Gaussian smearing of 0.01 eV. r²SCAN relaxed the structures, at its own lattice. The values in HSE06 and a dielectric-dependent r²SCAN hybrid (8.5% exact exchange, which is 1/ε∞ in r²SCAN) are single points on those. Each supercell's energy follows our DFT code's search for lower electronic states, magnetic ones included. The reference is a perfect supercell of 576 atoms with the same length along the line. Forces are under 0.02 eV/Å, at the k-point (¼, ¼, ¼). Charged cells have Kumagai and Oba's correction, with r²SCAN's static permittivity (a mean of 11.7), and the two cells are aligned by the potential at the atoms farthest from the cores. A charge counts only where our own test finds its carriers bound to the defect, and not spread through the cell or along a core. A carrier that only a hybrid's own relaxation would trap is missed.", "search": "At the core the learned potential PET-MAD made 96 relaxations, from unlike hollows and other places and from random leaps. At each charge of the main search another learned potential relaxed 76 starts. In 32 more in all, the interstitial had changed places with a near atom. DFT relaxed 5 structures: the lowest of those. The perfect crystal was searched likewise, with 6 in DFT.", "known_errors": "This kind of calculation missed its small check against measurements. In Si, r²SCAN binds neutral O 44% and neutral B 90% more strongly than measured, and neutral Au 53% more weakly, though measurements average over sites. A weaker check of sites, mostly against images of nitride alloys, passed with 9 of 10: in eight cases in GaN, AlN and diamond (four from one experiment) r²SCAN puts the solute on the observed side of the core, as its size alone would, and in GaN it picks the dislocation that gathers more Al, but not the one that gathers more Mg. Binding energies in other hosts, and the charge levels, are unchecked. In 15 repeats, a cell with 1.8 times the atoms changed r²SCAN's binding by 0.025 eV (3%) on average, and by up to 0.08 eV (20%) for a charged dopant in GaAs. In 5, a longer line changed it by 0.016 eV (1%) on average. In 29 random cases, two searches from different seeds, one twice as wide and neither with exchanges of atoms, gave main values within 0.05 eV in 25. For a vacancy and an interstitial in SiC they differed by 0.6 and 0.7 eV (19 and 66%). In 6 cases the energy at some charge differed by over 0.1 eV, so the other charges and the levels are less sure. On 67 bindings in 14 semiconductors, r²SCAN in VASP differed by 0.024 eV (2%) on average, and at most by 0.18 eV (43%), for Cu in InP. That leaves out five in which VASP ended in another spin state, and those in which it gave no value. In 58 tests of r²SCAN, PBEsol and RPBE on small cells, these settings gave forces within 0.5% of those at 600 eV with the default cores.", "charge": {"at_the_core": 0, "in_the_perfect_crystal": 0}, "binding_energy_eV": {"r²SCAN": 2.58, "HSE06": 2.72, "dielectric-dependent r²SCAN hybrid": 2.65}, "agreement": "All find attraction. They span 0.14 eV, or 5% of their mean size.", "by_charge": {"+1": {"r²SCAN at the core": "not calculated", "r²SCAN in the perfect crystal": "3 Si at 1.76–1.85 Å, 1.0 μB"}, "0": {"r²SCAN at the core": "4 Si at 1.89–1.95 Å, 0.0 μB", "r²SCAN in the perfect crystal": "3 Si at 1.73–1.81 Å, 0.0 μB", "binding_eV": {"r²SCAN": 2.58, "HSE06": 2.72}}, "−1": {"r²SCAN at the core": "not calculated", "r²SCAN in the perfect crystal": "3 Si at 1.76–1.80 Å, 1.0 μB"}, "−2": {"r²SCAN at the core": "not calculated", "r²SCAN in the perfect crystal": "leaves electrons in a band"}}, "charge_levels": {"about": "Transitions between the charges that count, in eV above the perfect crystal's valence edge, so with no shallow, hydrogen-like ones. HSE06 has only the charges that r²SCAN makes stable in or near its gap, at the core or in the crystal. The core's are given only within the window in which the clean core stays neutral, as judged by the clean array's bands and by opening a bond to trap two carriers.", "r²SCAN": {"crystal's_gap": 0.77, "in_the_perfect_crystal": {"+1/0": 0.12, "0/−1": 0.69}, "window": [0.15, 0.54], "at_the_core": "none found", "binding_eV_with_the_Fermi_level_at_the_window's_ends": [2.58, 2.58]}, "HSE06": {"crystal's_gap": 1.15, "in_the_perfect_crystal": {"+1/0": 0.32, "0/−1": 1.02}, "window": [0.17, 0.92], "at_the_core": "none found", "binding_eV_with_the_Fermi_level_at_the_window's_ends": [2.57, 2.72]}}, "by_place": {"about": "r²SCAN's binding at each unlike place that it relaxed, with the charge 0 there and in the perfect crystal.", "columns": ["x from the core's middle (Å)", "y", "the clean site's volume (% over the crystal's)", "nearest atoms", "binding (eV)"], "rows": [[0.9, 0.1, 0.8, "4 Si at 1.89–1.95 Å", 2.58], [-3.1, 0.8, -7.8, "4 Si at 1.92–1.96 Å", 2.54], [-1.2, 1.4, -4.8, "4 Si at 1.87–1.90 Å", 2.53], [0.3, 0.1, -0.8, "3 Si at 1.79–1.80 Å", 2.17], [-2.0, -2.0, -4.5, "4 Si at 1.92–1.97 Å", 0.79]]}, "structures_in_r²SCAN": {"about": "Of the main states. Atoms are given in Å from the guest, with z along the line, and at the core y normal to {111}. The crystal's nearest neighbours are 2.36 Å apart. An interstitial's clean site is the six nearest atoms of the clean cell. A Löwdin charge depends on its basis, and suits only a comparison of the two places.", "clean_core": {"period_ang": 3.85, "in_7.70_ang_of_line": {"rings_of_3_4_5_or_7_atoms": {"5": 4, "7": 6}, "atoms_without_their_four_usual_neighbours": {}}, "shortest_and_longest_bonds_ang": {"Si–Si": [2.26, 2.56]}, "least_and_greatest_bond_angle_deg": [85, 134]}, "at_the_core": {"ang_from_the_core's_middle": 0.9, "side": "away from the extra half-plane (stretched)", "clean_site's_Voronoi_volume_percent_over_the_crystal's": 0.8, "electron's_potential_energy_at_the_clean_site_over_the_far_atoms'_eV": -0.11, "nearest_atoms": "4 Si at 1.89–1.95 Å", "host_atoms_that_moved_over_0.3_bonds": 0, "Lowdin_charge_e": -0.89, "moment_added_to_the_cell_muB": 0.0, "atoms": ["C 0.00 0.00 0.00", "Si -0.88 -0.60 1.57", "Si 0.41 -1.11 -1.49", "Si 1.67 0.29 0.95", "Si -1.41 1.02 -0.88", "Si -1.36 -0.31 -2.79", "Si 1.03 -1.17 2.78", "Si 1.82 2.73 1.03", "Si 1.79 0.00 -3.12", "Si -2.73 -2.02 1.19", "Si -1.58 0.96 3.21", "Si -1.48 3.34 -0.86", "Si 0.65 -3.53 -1.10", "Si -3.74 0.75 -0.61", "Si 0.82 3.67 -0.94", "Si 3.90 -0.72 0.69"]}, "in_the_perfect_crystal": {"nearest_atoms": "3 Si at 1.73–1.81 Å", "host_atoms_that_moved_over_0.3_bonds": 0, "Lowdin_charge_e": -1.02, "moment_added_to_the_cell_muB": 0.0, "relaxation_volume_from_the_cell's_pressure_ang3": 7.9, "atoms": ["C 0.00 0.00 0.00", "Si -1.41 1.01 0.01", "Si 1.43 1.12 0.01", "Si -0.58 -1.72 0.00", "Si 0.29 -2.60 -1.97", "Si 2.55 0.59 -1.97", "Si 0.29 -2.59 1.98", "Si 2.54 0.60 1.98", "Si -2.20 1.56 -2.07", "Si -2.20 1.56 2.09", "Si 2.50 -1.76 -1.95", "Si 2.50 -1.76 1.96", "Si 1.24 3.57 0.01", "Si -2.95 -2.36 0.01", "Si -0.89 0.63 -3.81", "Si -0.89 0.63 3.83"]}}, "run_times": ["r²SCAN relaxation of the host alone in the dipole's cell, with a search for lower electronic states, in our DFT code (616 atoms): 462 s on 32 vCPUs (AMD EPYC).", "a search of a defect's sites and shapes, with the learned potential PET-MAD, 2 runs (576 to 616 atoms): 301 to 329 s each on 16 vCPUs (AMD EPYC, Intel Xeon).", "r²SCAN relaxation of the defect in the dipole's cell, with a search for lower electronic states, in our DFT code, 5 runs (617 atoms): 31 to 74 s each on one H100.", "relaxations with a learned potential, and not DFT, 12 runs (577 to 617 atoms): 6 to 23 s each on one shared H100.", "HSE06 single point of the defect in the dipole's cell, with a search for lower electronic states, in our DFT code (617 atoms): 53 s on one H100.", "HSE06 single point of the host alone in the dipole's cell, with a search for lower electronic states, in our DFT code (616 atoms): 51 s on one H200.", "r²SCAN relaxation of carriers that the clean core traps, in the dipole's cell, with a search for lower electronic states, in our DFT code, 2 runs (616 atoms): 401 to 707 s each on 32 vCPUs (AMD EPYC).", "dielectric-dependent r²SCAN hybrid single point of the defect in the dipole's cell, with a search for lower electronic states, in our DFT code (617 atoms): 69 s on one H100.", "dielectric-dependent r²SCAN hybrid single point of the host alone in the dipole's cell, with a search for lower electronic states, in our DFT code (616 atoms): 67 s on one H200.", "r²SCAN relaxation of the host alone in the perfect supercell, with a search for lower electronic states, in our DFT code (576 atoms): 321 s on 32 vCPUs (AMD EPYC).", "r²SCAN relaxation of the defect in the perfect supercell, with a search for lower electronic states, in our DFT code, 6 runs (577 atoms): 381 to 2,068 s each on 32 vCPUs (AMD EPYC).", "HSE06 single point of the defect in the perfect supercell, with a search for lower electronic states, in our DFT code (577 atoms): 52 s on one H100.", "HSE06 single point of the host alone in the perfect supercell, with a search for lower electronic states, in our DFT code (576 atoms): 47 s on one H100.", "HSE06 single point of the defect in the perfect supercell, with a search for lower electronic states, in our DFT code, 2 runs (577 atoms): 48 to 49 s each on one H200.", "dielectric-dependent r²SCAN hybrid single point of the defect in the perfect supercell, with a search for lower electronic states, in our DFT code (577 atoms): 63 s on one H200.", "dielectric-dependent r²SCAN hybrid single point of the host alone in the perfect supercell, with a search for lower electronic states, in our DFT code (576 atoms): 56 s on one H200."]}